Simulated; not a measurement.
{"subject": "Diffusion of Cu in place of Ni, with one Ni vacancy, along the coincidence interface of NiAl(110) with O-terminated α-quartz SiO2(0001)", "series": ["Vacancies, alone or with a guest, diffusing along the coincidence interface of NiAl(110) with O-terminated α-quartz SiO2(0001), in which the moving element changes", "Diffusion of Cu in place of Ni, with one Ni vacancy, along interfaces of NiAl (CsCl type), in which the liner or cap changes"], "method": "Plane-wave PAW r²SCAN, at a cutoff of 540 eV, with no spin–orbit coupling, zero-point energy, tunnelling or entropy. The periodic cell has 320 sites and one defect, 8.6 Å from its images. Its size is fixed, as are the atoms at its second interface, 12.1 Å away through the NiAl and 10.9 Å on the other side. The perfect crystal's cell has 128 sites, and meshes that are about as dense. A learned potential proposed the defect's forms and the hops between them, some of several atoms at once, from 4.5 Å into the NiAl, where heights are negative, to 1.0 Å beyond the interface. The guest wasn't tried on the sites of the SiO2 or inside that, where it may lie lower. An optimiser of ours then relaxed on r²SCAN's forces the forms that might be lowest, and the forms and saddles of the lowest routes, aiming at 0.03 eV/Å, on 2 k-points and with a Gaussian smearing of 0.25 eV. Those runs had no spin. It passed by those of the host's hops that the potential, corrected by the case's DFT results, put about 0.3 eV or more under their route's top. For some lesser hop it found only a path that stays under the route's top, and no saddle. Hops in which atoms pass from site to site in a ring round the cell, or that take an antisite about half its width from the rest of the defect, were left out. Each relaxed hop was traced from end to end, in steps that move no atom by more than about 1 Å, so a short one may have no points but its ends and its top. No frequencies were calculated. Each energy is a single point on 14 k-points, with a search for lower electronic states, extrapolated from a smearing of 0.15 eV. There the program solves a few k-points and interpolates to the rest, and the search's trials take a coarser mesh. The other methods are such single points on r²SCAN's deciding structures, on 14 k-points, scaled to their own volume of NiAl: PBEsol (510 eV, lengths × 0.9993) and RPBE (510 eV, lengths × 1.0186). Lengths, charges and moments are r²SCAN's. A route is a chain of hops that carries Cu on without end, at least partly along the named direction, and its migration barrier is its highest point over that defect's lowest form. A guest and its vacancy or extra atom travel together, within about half the cell's width, so routes on which they part are left out. Of the host's atoms only Ni was sent from site to site, so forms and routes with antisites weren't sought, though any that turned up count. They could raise or lower the barrier. Each migration barrier counts from the lowest state in its own cell, so where the interface binds the mover it can have a higher one than the crystal and still carry more.", "known_errors": "In random cases without a gap, a second search, twice as hard and on another potential, changed the easiest direction's value by 0.03 eV on average (2% of the mean value), and by over 0.1 eV in 4 of 32, and the other direction's by 0.02 eV on average (1% of the mean value), and by over 0.1 eV in 3 of 32. In tests, mostly of metals' grain boundaries, a new search in a cell of about twice the area changed the easiest direction's value by 0.15 eV on average (8% of the mean value), and by over 0.1 eV in 7 of 12, and the other direction's by 0.13 eV on average (6% of the mean value), and by over 0.1 eV in 3 of 11. One ordered boundary or interface at 0 K isn't a real one, which is more disordered and has many routes. ", "lab_check": "This sort missed its lab check, of activation energies along wires' interfaces. Differences between liners or caps were off by 0.39 eV, or 128% of their measured size. Real liners and caps are often amorphous, and ours are crystals.", "clean_interface": {"method": "r²SCAN", "surface_cells_of_wire_and_partner": [15, 8], "angle_between_their_shortest_lattice_vectors_deg": 30.0, "wire_strain_percent": 0, "partner_principal_strains_percent": [2.9, 0.8], "wire_thickness_A": 12.1, "partner_thickness_A": 10.9, "wire_atoms_in_a_full_layer": 30, "wire_atoms_added_at_the_interface": 4, "wires_outer_layers": [{"atoms": 5, "spacing_from_the_partners_first_layer_A": 0.46}, {"atoms": 29, "spacing_from_the_partners_first_layer_A": 2.39}], "pairs_across_the_interface": {"Al-O": {"shortest_A": 1.72, "within_2.24_A": {"pairs_per_nm2": 14.4, "mean_A": 1.88}}, "Al-Si": {"shortest_A": 2.82}, "Ni-O": {"shortest_A": 2.18, "within_2.28_A": {"pairs_per_nm2": 1.1, "mean_A": 2.21}}, "Ni-Si": {"shortest_A": 3.21}}, "work_of_separation_J_m2": 5.68, "parted_face": "The faces keep the interface's own arrangement or number of atoms, so they aren't both perfect.", "work_of_adhesion_against_a_perfect_face_J_m2": 5.0, "work_of_parting_one_layer_within_the_wire_J_m2": 3.37, "bonds_that_the_partners_bare_face_formed_A": {"O-O": [1.44, 1.61, 1.61, 1.61, 1.61, 1.62, 1.62]}, "partner": "Every layer of it has distorted, by 0.31 to 1.19 Å.", "found_by": "learned potentials' searches over translations and the number of the wire's formula units, with the lowest forms relaxed in r²SCAN. The orientation and termination were chosen, and the interface was kept sharp.", "antisites": "The clean interface already has Ni on sites of the crystal's Al (1.3 to 1.6 Å from the plane). Sites here are named by their atoms in the clean cell. So a guest or vacancy in such an atom's place is really on the other sublattice, and its binding includes that antisite's removal, while the other element in its place restores the crystal's order."}, "doubts": ["Some of these results are doubtful; see the notes after them."], "in_the_perfect_crystal": [{"defect": "Cu in place of Ni, with one Ni vacancy", "searched": {"PET-MAD": {"starts": 20, "forms": 4, "paths": 13}, "r²SCAN": {"forms": 4, "paths": 2}}, "forms": [{"form": "A", "Cu": {"neighbours_A": {"Al": [2.5, 2.5, 2.5, 2.52, 2.52, 2.52, 2.53, 2.55], "Ni": [2.85, 2.85, 2.85, 2.89, 2.89, 2.89]}, "next_atom_beyond_those_A": 4.03, "Voronoi_volume_A3": 12.2, "from_the_nearest_Ni_site_A": 0.03, "Bader_charge_e": -1.44}, "emptiest_Ni_site_before_it_was_emptied": {"neighbours_A": {"Al": [2.48, 2.48, 2.48, 2.48, 2.48, 2.48, 2.48, 2.48], "Ni": [2.86, 2.86, 2.86, 2.86, 2.86, 2.86]}, "next_atom_beyond_those_A": 4.05, "Voronoi_volume_A3": 11.7}, "nearest_atom_to_that_site_now_A": 2.38, "Cu_to_that_A": 4.93, "over_the_lowest_form_eV": {"r²SCAN": 0.0}}, {"form": "B", "Cu": {"neighbours_A": {"Al": [2.5, 2.51, 2.52, 2.52, 2.52, 2.52, 2.53, 2.53], "Ni": [2.85, 2.85, 2.86, 2.86, 2.89, 2.89]}, "next_atom_beyond_those_A": 4.02, "Voronoi_volume_A3": 12.1, "from_the_nearest_Ni_site_A": 0.03, "Bader_charge_e": -1.38}, "emptiest_Ni_site_before_it_was_emptied": {"neighbours_A": {"Al": [2.48, 2.48, 2.48, 2.48, 2.48, 2.48, 2.48, 2.48], "Ni": [2.86, 2.86, 2.86, 2.86, 2.86, 2.86]}, "next_atom_beyond_those_A": 4.05, "Voronoi_volume_A3": 11.7}, "nearest_atom_to_that_site_now_A": 2.4, "Cu_to_that_A": 4.02, "over_the_lowest_form_eV": {"r²SCAN": 0.0}}, {"form": "C", "Cu": {"neighbours_A": {"Al": [2.51, 2.51, 2.51, 2.51, 2.51, 2.51, 2.51, 2.51], "Ni": [2.83, 2.83, 2.88, 2.88, 2.88, 2.88]}, "next_atom_beyond_those_A": 4.05, "Voronoi_volume_A3": 12.1, "from_the_nearest_Ni_site_A": 0.0, "Bader_charge_e": -1.45}, "emptiest_Ni_site_before_it_was_emptied": {"neighbours_A": {"Al": [2.48, 2.48, 2.48, 2.48, 2.48, 2.48, 2.48, 2.48], "Ni": [2.86, 2.86, 2.86, 2.86, 2.86, 2.86]}, "next_atom_beyond_those_A": 4.05, "Voronoi_volume_A3": 11.7}, "nearest_atom_to_that_site_now_A": 2.42, "Cu_to_that_A": 5.73, "over_the_lowest_form_eV": {"r²SCAN": 0.05}}, {"form": "D", "Cu": {"neighbours_A": {"Al": [2.5, 2.5, 2.5, 2.5, 2.52, 2.52, 2.52, 2.52], "Ni": [2.82, 2.85, 2.85, 2.85, 2.85]}, "next_atom_beyond_those_A": 4.03, "Voronoi_volume_A3": 12.2, "from_the_nearest_Ni_site_A": 0.03, "Bader_charge_e": -1.69}, "emptiest_Ni_site_before_it_was_emptied": {"neighbours_A": {"Al": [2.48, 2.48, 2.48, 2.48, 2.48, 2.48, 2.48, 2.48], "Ni": [2.86, 2.86, 2.86, 2.86, 2.86, 2.86]}, "next_atom_beyond_those_A": 4.05, "Voronoi_volume_A3": 11.7}, "nearest_atom_to_that_site_now_A": 2.43, "Cu_to_that_A": 2.9, "over_the_lowest_form_eV": {"r²SCAN": 0.08}}], "main_hops": [{"hop": 1, "between_forms": ["D", "D"], "atoms_that_move_A": [["Cu", 2.93]], "Cu_at_the_top": {"neighbours_A": {"Al": [2.28, 2.28, 2.29, 2.29]}, "next_atom_beyond_those_A": 3.2, "Voronoi_volume_A3": 15.7}, "top_over_its_two_ends_eV": {"r²SCAN": [2.32, 2.32]}, "top_over_the_lowest_form_eV": {"r²SCAN": 2.4}}, {"hop": 2, "between_forms": ["B", "D"], "atoms_that_move_A": [["Ni", 2.95]], "Ni_at_the_top": {"neighbours_A": {"Al": [2.2, 2.23, 2.27, 2.32]}, "next_atom_beyond_those_A": 3.03, "Voronoi_volume_A3": 15.3}, "top_over_its_two_ends_eV": {"r²SCAN": [2.82, 2.74]}, "top_over_the_lowest_form_eV": {"r²SCAN": 2.82}}], "lowest_route_in_any_direction": {"hops_in_a_repeat": 5, "repeat_A": 2.86, "highest_hop": 2, "migration_barrier_eV": {"r²SCAN": 2.82, "PBEsol": 2.67, "RPBE": 2.41}}}], "at_the_interface": [{"defect": "Cu in place of Ni, with one Ni vacancy", "searched": {"PET-MAD": {"starts": 292, "forms": 344, "paths": 424}, "r²SCAN": {"forms": 75, "paths": 37, "further_tops_looked_at": 14}}, "forms": [{"form": "A", "Cu": {"height_A": -1.62, "neighbours_A": {"Ni": [2.38, 2.38, 2.41, 2.42], "Al": [2.61, 2.66, 2.71, 2.8, 2.85]}, "next_atom_beyond_those_A": 3.3, "Voronoi_volume_A3": 17.2, "from_the_nearest_Ni_site_A": 0.09}, "emptiest_Ni_site_before_it_was_emptied": {"height_A": -1.55, "neighbours_A": {"Al": [2.29, 2.31, 2.48, 2.52, 2.61], "Ni": [2.48, 2.59, 2.74]}, "next_atom_beyond_those_A": 2.88, "Voronoi_volume_A3": 14.7}, "nearest_atom_to_that_site_now_A": 2.12, "Cu_to_that_A": 2.57, "over_the_lowest_form_eV": {"r²SCAN": 0.0}}, {"form": "B", "Cu": {"height_A": -1.62, "neighbours_A": {"Al": [2.41, 2.45, 2.46, 2.47, 2.47], "Ni": [2.46, 2.51, 2.55, 2.68, 2.8], "O": [2.99]}, "next_atom_beyond_those_A": 3.16, "Voronoi_volume_A3": 12.4, "from_the_nearest_Ni_site_A": 0.16, "Bader_charge_e": -1.05}, "emptiest_Ni_site_before_it_was_emptied": {"height_A": -1.55, "neighbours_A": {"Al": [2.29, 2.31, 2.48, 2.52, 2.61], "Ni": [2.48, 2.59, 2.74]}, "next_atom_beyond_those_A": 2.88, "Voronoi_volume_A3": 14.7}, "nearest_atom_to_that_site_now_A": 2.13, "Cu_to_that_A": 4.08, "over_the_lowest_form_eV": {"r²SCAN": 0.67}}, {"form": "C", "Cu": {"height_A": -3.2, "neighbours_A": {"Al": [2.47, 2.5, 2.52, 2.52, 2.54, 2.56, 2.58, 2.59], "Ni": [2.65, 2.7, 2.85, 2.85, 2.93, 3.05]}, "next_atom_beyond_those_A": 3.91, "Voronoi_volume_A3": 12.2, "from_the_nearest_Ni_site_A": 0.04, "Bader_charge_e": -1.08}, "emptiest_Ni_site_before_it_was_emptied": {"height_A": -1.55, "neighbours_A": {"Al": [2.29, 2.31, 2.48, 2.52, 2.61], "Ni": [2.48, 2.59, 2.74]}, "next_atom_beyond_those_A": 2.88, "Voronoi_volume_A3": 14.7}, "nearest_atom_to_that_site_now_A": 2.1, "Cu_to_that_A": 3.94, "over_the_lowest_form_eV": {"r²SCAN": 0.97}}, {"form": "D", "Cu": {"height_A": -1.49, "neighbours_A": {"Al": [2.37, 2.39, 2.52, 2.6, 2.74], "Ni": [2.5, 2.61, 2.72, 2.84], "O": [2.81, 2.98]}, "next_atom_beyond_those_A": 3.67, "Voronoi_volume_A3": 15.3, "from_the_nearest_Ni_site_A": 0.07, "Bader_charge_e": -0.88}, "emptiest_Ni_site_before_it_was_emptied": {"height_A": -3.24, "neighbours_A": {"Al": [2.45, 2.47, 2.48, 2.48, 2.52, 2.53, 2.55, 2.55], "Ni": [2.67, 2.7, 2.83, 2.87, 2.9, 2.99]}, "next_atom_beyond_those_A": 3.94, "Voronoi_volume_A3": 11.8}, "nearest_atom_to_that_site_now_A": 2.36, "Cu_to_that_A": 3.97, "over_the_lowest_form_eV": {"r²SCAN": 1.31}}, {"form": "E", "Cu": {"height_A": -3.14, "neighbours_A": {"Al": [2.48, 2.48, 2.51, 2.52, 2.58, 2.59, 2.71, 2.72], "Ni": [2.62, 2.69, 2.7, 2.78, 3.0]}, "next_atom_beyond_those_A": 3.25, "Voronoi_volume_A3": 12.4, "from_the_nearest_Ni_site_A": 0.07, "Bader_charge_e": -1.11}, "emptiest_Ni_site_before_it_was_emptied": {"height_A": -1.7, "neighbours_A": {"Al": [2.33, 2.36, 2.39, 2.44, 2.44], "Ni": [2.43, 2.48, 2.57, 2.72, 2.8]}, "next_atom_beyond_those_A": 2.93, "Voronoi_volume_A3": 11.9}, "nearest_atom_to_that_site_now_A": 2.1, "Cu_to_that_A": 3.86, "over_the_lowest_form_eV": {"r²SCAN": 1.81}}, {"form": "F", "Cu": {"height_A": -1.63, "neighbours_A": {"Al": [2.37, 2.42, 2.44, 2.46, 2.5], "Ni": [2.48, 2.51, 2.65, 2.69, 2.76], "O": [2.6]}, "next_atom_beyond_those_A": 3.16, "Voronoi_volume_A3": 12.1, "from_the_nearest_Ni_site_A": 0.21}, "emptiest_Ni_site_before_it_was_emptied": {"height_A": -3.27, "neighbours_A": {"Al": [2.45, 2.46, 2.47, 2.49, 2.55, 2.57, 2.64, 2.71], "Ni": [2.67, 2.72, 2.84, 2.84, 2.85, 3.11]}, "next_atom_beyond_those_A": 3.81, "Voronoi_volume_A3": 12.2}, "nearest_atom_to_that_site_now_A": 2.31, "Cu_to_that_A": 3.71, "over_the_lowest_form_eV": {"r²SCAN": 1.85}}, {"form": "G", "Cu": {"height_A": -1.52, "neighbours_A": {"Al": [2.4, 2.41, 2.42, 2.46, 2.48], "O": [2.45], "Ni": [2.5, 2.51, 2.67, 2.68]}, "next_atom_beyond_those_A": 3.13, "Voronoi_volume_A3": 12.2, "from_the_nearest_Ni_site_A": 0.26}, "emptiest_Ni_site_before_it_was_emptied": {"height_A": -3.44, "neighbours_A": {"Al": [2.43, 2.47, 2.47, 2.48, 2.49, 2.51, 2.69], "Ni": [2.52, 2.66, 2.82, 2.82, 2.84, 2.86, 2.92]}, "next_atom_beyond_those_A": 3.93, "Voronoi_volume_A3": 11.8}, "nearest_atom_to_that_site_now_A": 2.37, "Cu_to_that_A": 2.78, "over_the_lowest_form_eV": {"r²SCAN": 1.88}}, {"form": "H", "Cu": {"height_A": -1.61, "neighbours_A": {"Al": [2.39, 2.45, 2.47, 2.48, 2.5], "Ni": [2.49, 2.53, 2.58, 2.64, 2.8], "O": [2.98]}, "next_atom_beyond_those_A": 3.19, "Voronoi_volume_A3": 12.6, "from_the_nearest_Ni_site_A": 0.17, "Bader_charge_e": -1.0}, "emptiest_Ni_site_before_it_was_emptied": {"height_A": -3.21, "neighbours_A": {"Al": [2.44, 2.45, 2.48, 2.53, 2.55, 2.56, 2.63, 2.66], "Ni": [2.69, 2.72, 2.75, 2.79, 2.92]}, "next_atom_beyond_those_A": 3.18, "Voronoi_volume_A3": 12.1}, "nearest_atom_to_that_site_now_A": 2.3, "Cu_to_that_A": 3.84, "over_the_lowest_form_eV": {"r²SCAN": 2.01}}], "main_hops": [{"hop": 1, "between_forms": ["E", "H"], "atoms_that_move_A": [["Cu", 3.8]], "Cu_at_the_top": {"height_A": -1.37, "neighbours_A": {"Ni": [2.4, 2.43, 2.48, 2.49], "O": [2.47], "Al": [2.48, 2.58, 2.84]}, "next_atom_beyond_those_A": 3.21, "Voronoi_volume_A3": 14.6}, "top_over_its_two_ends_eV": {"r²SCAN": [1.25, 1.05]}, "top_over_the_lowest_form_eV": {"r²SCAN": 3.06}}, {"hop": 2, "between_forms": ["H", "B"], "atoms_that_move_A": [["Ni", 3.68]], "Ni_at_the_top": {"height_A": -1.6, "neighbours_A": {"Al": [2.31, 2.42], "Ni": [2.38, 2.38, 2.47], "Cu": [2.62]}, "next_atom_beyond_those_A": 2.89, "Voronoi_volume_A3": 17.0}, "top_over_its_two_ends_eV": {"r²SCAN": [1.26, 2.59]}, "top_over_the_lowest_form_eV": {"r²SCAN": 3.27}}, {"hop": 3, "between_forms": ["C", "D"], "atoms_that_move_A": [["Cu", 3.96]], "Cu_at_the_top": {"height_A": -1.44, "neighbours_A": {"Al": [2.3, 2.43], "Ni": [2.36, 2.45, 2.6]}, "next_atom_beyond_those_A": 3.07, "Voronoi_volume_A3": 18.4}, "top": "A saddle that converged only to 0.18 eV/Å.", "top_over_its_two_ends_eV": {"r²SCAN": [2.31, 1.98]}, "top_over_the_lowest_form_eV": {"r²SCAN": 3.29}}, {"hop": 4, "between_forms": ["one that isn't listed", "one that isn't listed"], "atoms_that_move_A": [["Ni", 2.96]], "Ni_at_the_top": {"height_A": -2.73, "neighbours_A": {"Al": [2.25, 2.28, 2.3, 2.6], "Ni": [2.58, 2.63, 2.76, 2.91], "Cu": [2.73]}, "next_atom_beyond_those_A": 3.28, "Voronoi_volume_A3": 14.6}, "top_over_the_lowest_form_eV": {"r²SCAN": 3.29}}, {"hop": 5, "between_forms": ["one that isn't listed", "one that isn't listed"], "atoms_that_move_A": [["Ni", 3.1]], "Ni_at_the_top": {"height_A": -1.25, "neighbours_A": {"Al": [2.24, 2.48, 2.51], "O": [2.45], "Cu": [2.74], "Ni": [2.85]}, "next_atom_beyond_those_A": 3.11, "Voronoi_volume_A3": 18.0, "Bader_charge_e": -0.85}, "top_over_the_lowest_form_eV": {"r²SCAN": 3.3}}, {"hop": 6, "between_forms": ["G", "F"], "atoms_that_move_A": [["Ni", 2.96]], "Ni_at_the_top": {"height_A": -2.73, "neighbours_A": {"Al": [2.26, 2.29, 2.3, 2.6], "Cu": [2.51], "Ni": [2.7, 2.74, 2.75, 2.91]}, "next_atom_beyond_those_A": 3.33, "Voronoi_volume_A3": 14.5}, "top_over_its_two_ends_eV": {"r²SCAN": [1.47, 1.5]}, "top_over_the_lowest_form_eV": {"r²SCAN": 3.35}}], "lowest_route_along_[001]": {"hops_in_a_repeat": 21, "repeat_A": {"[001]": 8.59, "[1-10]": 0.0}, "highest_hop": 2, "migration_barrier_eV": {"r²SCAN": 3.27, "PBEsol": 3.11, "RPBE": 3.02}}, "lowest_route_along_[1-10]": {"hops_in_a_repeat": 51, "repeat_A": {"[001]": 8.59, "[1-10]": 20.25}, "highest_hop": 6, "migration_barrier_eV": {"r²SCAN": 3.35, "PBEsol": 3.14, "RPBE": 3.02}}}], "result": {"in the perfect crystal": {"migration_barrier_eV": {"r²SCAN": 2.82, "PBEsol": 2.67, "RPBE": 2.41}}, "along [001]": {"migration_barrier_eV": {"r²SCAN": 3.27, "PBEsol": 3.11, "RPBE": 3.02}}, "along [1-10]": {"migration_barrier_eV": {"r²SCAN": 3.35, "PBEsol": 3.14, "RPBE": 3.02}}, "segregation_energy_eV_negative_if_bound": {"r²SCAN": -2.14, "PBEsol": -1.99, "RPBE": -2.01}, "easiest_top_over_the_lowest_state_in_the_perfect_crystal_eV": {"r²SCAN": 1.13, "PBEsol": 1.12, "RPBE": 1.01}, "easiest_direction_less_the_perfect_crystal_eV": {"r²SCAN": 0.45, "PBEsol": 0.44, "RPBE": 0.61}, "agreement": "The methods agree on the sign. In r²SCAN, PBEsol and RPBE the migration barrier is higher along the interface. They span 0.17 eV, or 28% of the largest.", "with_the_segregation_energy_counted": {"about": "That difference plus the segregation energy is the change in the activation energy of the flux that this defect carries, while it's dilute and in equilibrium with the perfect crystal. A strongly bound one soon fills its sites, and then gains less. Another defect may carry more.", "easiest_direction_less_the_perfect_crystal_eV": {"r²SCAN": -1.69, "PBEsol": -1.55, "RPBE": -1.4}, "agreement": "The methods agree on the sign. In r²SCAN, PBEsol and RPBE that flux has a lower activation energy along the interface. They span 0.29 eV, or 17% of the largest."}, "log10_rates": {"about": "The common logarithm of (kT/h) exp(−E/kT), per second, with that migration barrier as E. The prefactor is assumed, and entropies and correlation are left out, so it may be off by a few powers of ten. It's for a defect that is already there.", "at_100_C": {"easiest direction": {"r²SCAN": -31.3, "PBEsol": -29.1, "RPBE": -27.9, "spread": 3.4}, "perfect crystal": {"r²SCAN": -25.2, "PBEsol": -23.2, "RPBE": -19.7, "spread": 5.5}}, "at_400_C": {"easiest direction": {"r²SCAN": -11.3, "PBEsol": -10.1, "RPBE": -9.5, "spread": 1.8}, "perfect crystal": {"r²SCAN": -8.0, "PBEsol": -6.8, "RPBE": -4.9, "spread": 3.1}}}}, "structures": {"of": "Cu in place of Ni, with one Ni vacancy, at the interface, relaxed in r²SCAN", "cell_A": [[8.5906, 0.0, 0.0], [0.0, 20.2483, 0.0], [-0.2055, -1.1179, 22.9978]], "interface_at_z_A": 11.5, "symbols": "Al Al Al Al Al Al Al Al Al Al Al Al Al Al Al Si Si Si Si Si Si Si Si O O O O O O O O O O O O O O O O Ni Ni Ni Ni Ni Ni Ni Ni Ni Ni Ni Ni Ni Ni Ni Al Al Al Al Al Al Al Al Al Al Al Al Al Al Al Al Al Al Al Al Al Al Al Al Al Al Al Al Al Al Al Al Al Al Al Al Al Al Al Al Al Al Al Al Al Al Al Al Al Al Al Al Al Al Al Al Al Al Al Al Al Al Al Al Al Al Al Al Al Al Al Al Al Al Al O O O O O O O O O O O O O O O O Si Si Si Si Si Si Si Si O O O O O O O O O O O O O O O O Si Si Si Si Si Si Si Si O O O O O O O O O O O O O O O O Si Si Si Si Si Si Si Si O O O O O O O O O O O O O O O O Si Si Si Si Si Si Si Si O O O O O O O O O O O O O O O O Al Al Ni Ni Ni Ni Ni Ni Ni Ni Ni Ni Ni Ni Ni Ni Ni Ni Ni Ni Ni Ni Ni Ni Ni Ni Ni Ni Ni Ni Ni Ni Ni Ni Ni Ni Ni Ni Ni Ni Ni Ni Ni Ni Ni Ni Ni Ni Ni Ni Ni Ni Ni Ni Ni Ni Ni Ni Ni Ni Ni Ni Ni Ni Ni Ni Ni Ni Ni Ni Ni Ni Ni Ni Ni Ni Ni Cu", "lowest_form_A": [[0.32, 1.73, 0.01], [-0.1, 4.44, 22.55], [0.33, 8.46, 22.94], [0.19, 12.48, 23.0], [0.07, 16.78, 22.88], [2.83, 0.67, 22.97], [3.29, 5.0, 22.6], [2.36, 9.73, 21.54], [2.89, 12.56, 22.99], [3.01, 16.68, 22.89], [5.64, 0.66, 22.92], [6.07, 5.73, 0.18], [5.98, 9.55, 0.02], [5.87, 12.32, 22.56], [5.81, 16.92, 22.61], [6.15, -0.82, 20.42], [6.05, 14.71, 20.44], [5.92, 9.85, 20.38], [5.83, 4.63, 20.53], [1.69, 17.09, 20.41], [1.72, 12.2, 20.11], [1.8, 7.1, 20.4], [1.35, 2.23, 20.61], [6.41, 18.18, 21.43], [6.56, 13.49, 21.38], [6.09, 8.53, 21.29], [6.87, 3.85, 21.57], [2.34, 15.92, 21.35], [2.2, 10.68, 20.13], [2.33, 6.0, 21.45], [1.42, 0.97, 21.67], [5.23, 15.69, 21.45], [5.42, 11.06, 21.35], [4.89, 5.3, 21.72], [5.48, 0.41, 21.19], [1.46, 12.82, 21.64], [1.16, 8.38, 21.2], [1.01, 3.58, 21.42], [0.73, 17.83, 21.5], [7.41, 20.07, 0.19], [7.31, 3.6, 0.29], [7.67, 7.64, 0.39], [7.73, 11.6, 0.33], [7.57, 15.77, 0.08], [1.77, 19.88, 0.2], [2.13, 4.27, 0.26], [1.57, 7.4, 0.3], [1.76, 11.62, 0.53], [1.49, 14.75, 22.98], [4.41, 19.92, 0.24], [4.51, 3.78, 0.38], [3.17, 9.55, 0.44], [4.38, 11.6, 0.14], [4.62, 15.63, 0.08], [0.36, 3.66, 2.03], [0.37, 7.71, 2.26], [0.28, 11.73, 2.33], [0.33, 15.74, 1.98], [0.27, 19.82, 2.04], [3.11, 3.6, 2.24], [3.2, 7.74, 2.05], [3.26, 11.7, 2.26], [3.17, 15.74, 1.95], [3.12, 19.81, 2.12], [6.0, 3.67, 2.2], [6.0, 7.66, 2.08], [6.05, 11.72, 2.08], [6.06, 15.76, 1.99], [6.0, 19.86, 2.05], [0.31, 5.66, 4.14], [0.28, 9.71, 4.22], [0.3, 13.76, 4.15], [0.27, 17.77, 3.92], [0.27, 1.6, 4.07], [3.16, 5.65, 4.16], [3.21, 9.71, 4.2], [3.2, 13.75, 4.12], [3.18, 17.77, 3.94], [3.14, 1.59, 4.12], [6.03, 5.65, 4.1], [6.06, 9.7, 4.16], [6.03, 13.76, 4.07], [6.03, 17.79, 3.97], [6.03, 1.6, 4.09], [0.31, 7.7, 6.14], [0.29, 11.74, 6.28], [0.36, 15.76, 6.08], [0.28, 19.82, 6.08], [0.3, 3.64, 6.19], [3.2, 7.68, 6.14], [3.2, 11.74, 6.25], [3.13, 15.76, 6.07], [3.13, 19.83, 6.06], [3.12, 3.63, 6.15], [6.02, 7.66, 6.12], [6.05, 11.76, 6.26], [6.02, 15.77, 6.06], [6.03, 19.82, 6.04], [6.06, 3.62, 6.15], [0.29, 9.7, 8.17], [0.28, 13.74, 8.34], [0.35, 17.8, 7.98], [0.28, 1.61, 8.18], [0.28, 5.7, 8.22], [3.18, 9.71, 8.19], [3.23, 13.74, 8.23], [3.08, 17.8, 7.97], [3.14, 1.6, 8.06], [3.15, 5.66, 8.13], [6.05, 9.69, 8.16], [6.04, 13.82, 8.32], [6.01, 17.81, 7.94], [6.04, 1.57, 8.1], [6.07, 5.64, 8.1], [0.32, 11.68, 10.32], [0.22, 15.96, 10.25], [0.11, -0.34, 10.36], [0.38, 3.61, 10.62], [0.9, 8.11, 12.2], [3.25, 11.57, 10.38], [3.23, 15.89, 10.4], [3.27, -0.4, 10.16], [3.24, 3.68, 10.48], [3.11, 7.66, 10.43], [6.01, 11.52, 10.63], [6.03, 17.83, 11.73], [5.58, 1.03, 11.99], [5.97, 3.63, 10.05], [6.08, 7.65, 10.22], [4.54, 17.26, 12.5], [4.6, 12.34, 11.64], [4.95, 6.84, 13.14], [4.45, 1.7, 13.12], [0.03, 15.33, 11.88], [0.4, 9.53, 13.03], [0.64, 4.21, 12.31], [0.24, -0.42, 12.3], [7.18, 17.37, 12.94], [7.62, 11.58, 11.73], [7.06, 5.6, 12.3], [7.1, 1.51, 12.72], [3.15, 14.53, 11.64], [2.73, 7.98, 12.31], [3.64, 4.12, 12.26], [2.73, 19.17, 12.99], [8.16, 16.14, 13.18], [8.1, 10.85, 13.16], [8.34, 5.21, 13.18], [8.25, 0.66, 13.42], [3.94, 13.5, 12.65], [3.8, 7.83, 13.54], [4.01, 3.16, 13.51], [3.96, 18.32, 13.55], [5.2, 19.35, 13.86], [5.1, 14.3, 13.47], [4.41, 9.26, 13.99], [5.3, 4.17, 13.94], [0.97, 17.11, 13.64], [0.38, 12.01, 13.88], [0.6, 6.64, 13.7], [0.8, 1.65, 13.96], [7.56, 15.11, 14.27], [6.75, 10.46, 13.94], [7.79, 4.6, 14.6], [7.63, -0.2, 14.66], [2.95, 12.71, 13.69], [2.97, 7.19, 14.77], [2.93, 3.08, 14.7], [3.37, 17.52, 14.85], [6.15, -0.62, 15.15], [6.09, 14.58, 14.74], [5.71, 9.67, 14.87], [6.31, 4.41, 15.22], [1.8, 17.28, 15.1], [1.77, 12.18, 14.7], [1.44, 6.94, 15.16], [1.74, 2.09, 15.19], [6.17, 18.29, 16.01], [6.22, 13.18, 15.53], [6.32, 8.33, 15.56], [6.22, 3.11, 16.15], [1.5, 15.89, 15.79], [2.05, 10.75, 15.44], [1.39, 5.66, 16.12], [2.27, 0.74, 15.88], [5.5, 15.7, 15.76], [5.29, 10.71, 16.02], [5.84, 5.73, 16.0], [5.46, 0.58, 15.97], [1.56, 13.27, 15.87], [0.93, 8.32, 15.84], [0.97, 2.99, 16.3], [1.21, 18.52, 15.93], [5.8, 16.92, 16.78], [5.72, 12.12, 16.65], [6.07, 7.18, 16.68], [5.69, 1.82, 16.96], [1.55, 14.61, 16.75], [1.54, 9.67, 16.55], [1.24, 4.37, 17.09], [1.74, -0.46, 16.82], [4.47, 17.12, 17.69], [4.39, 12.64, 17.39], [4.77, 7.53, 17.57], [4.28, 2.19, 17.66], [0.22, 14.64, 17.67], [0.36, 10.28, 17.48], [-0.11, 4.64, 17.96], [0.5, 0.04, 17.7], [7.12, 16.64, 17.66], [6.93, 11.94, 17.69], [7.39, 7.06, 17.61], [6.81, 1.41, 18.03], [2.91, 14.75, 17.61], [2.82, 9.26, 17.44], [2.58, 4.21, 18.01], [3.01, -0.91, 17.68], [8.18, 15.83, 18.56], [8.05, 11.14, 18.51], [7.95, 5.99, 18.68], [8.07, 0.72, 18.74], [3.85, 13.74, 18.44], [3.86, 8.55, 18.44], [3.61, 3.17, 18.75], [3.89, 18.34, 18.6], [5.21, 19.07, 19.16], [5.12, 14.4, 19.15], [4.81, 9.6, 19.21], [4.85, 3.89, 19.51], [0.83, 16.72, 19.08], [0.36, 12.27, 19.25], [0.65, 6.57, 19.43], [0.21, 1.93, 19.52], [7.43, 15.33, 19.89], [7.32, 10.2, 19.62], [6.74, 5.65, 19.7], [7.59, -0.4, 19.78], [2.92, 13.11, 19.57], [3.05, 7.68, 19.55], [2.78, 2.33, 19.85], [2.96, 17.92, 19.84], [5.25, 5.38, 12.28], [1.36, 18.41, 12.24], [7.42, 1.65, 1.99], [7.56, 5.66, 2.06], [7.48, 9.67, 2.05], [7.43, 13.74, 1.94], [7.37, 17.81, 1.78], [1.72, 1.56, 2.05], [1.76, 5.71, 2.18], [1.69, 9.73, 2.31], [1.76, 13.71, 2.11], [1.74, 17.77, 1.9], [4.56, 1.61, 2.06], [4.49, 5.68, 2.06], [4.72, 9.72, 2.19], [4.7, 13.74, 1.84], [4.66, 17.79, 1.84], [7.49, 3.63, 4.1], [7.44, 7.66, 4.1], [7.42, 11.76, 4.24], [7.46, 15.76, 4.01], [7.46, 19.81, 4.04], [1.68, 3.62, 4.16], [1.8, 7.69, 4.16], [1.77, 11.73, 4.26], [1.75, 15.76, 3.97], [1.68, 19.82, 4.06], [4.59, 3.62, 4.16], [4.6, 7.66, 4.07], [4.66, 11.73, 4.23], [4.61, 15.77, 4.0], [4.59, 19.81, 4.04], [7.49, 5.66, 6.14], [7.45, 9.71, 6.17], [7.48, 13.77, 6.24], [7.49, 17.76, 5.99], [7.48, 1.6, 6.14], [1.71, 5.68, 6.17], [1.75, 9.73, 6.2], [1.74, 13.73, 6.23], [1.72, 17.81, 5.9], [1.67, 1.6, 6.14], [4.6, 5.63, 6.15], [4.63, 9.71, 6.22], [4.62, 13.76, 6.18], [4.55, 17.8, 6.0], [4.6, 1.63, 6.1], [7.44, 7.67, 8.1], [7.37, 11.76, 8.4], [7.55, 15.8, 8.05], [7.46, 19.83, 8.1], [7.54, 3.64, 8.23], [1.78, 7.7, 8.12], [1.78, 11.77, 8.3], [1.76, 15.68, 8.35], [1.69, 19.85, 8.15], [1.72, 3.65, 8.27], [4.59, 7.67, 8.15], [4.66, 11.74, 8.32], [4.49, 15.78, 8.07], [4.57, 19.82, 8.01], [4.53, 3.63, 8.12], [7.47, 9.56, 10.04], [7.42, 17.9, 9.79], [7.38, 1.68, 10.06], [0.32, 7.61, 10.05], [1.7, 9.68, 10.04], [1.89, 13.62, 10.19], [1.7, 17.89, 9.99], [1.79, 1.63, 10.02], [1.78, 5.64, 10.02], [4.65, 9.59, 10.02], [5.93, 19.81, 10.16], [4.57, 1.65, 9.93], [4.65, 5.71, 9.96], [4.55, 17.82, 9.79], [7.39, 5.6, 10.14], [6.04, 15.92, 9.88]], "top_of_the_easiest_route_A": [[0.32, 1.73, 0.01], [-0.1, 4.44, 22.55], [0.33, 8.46, 22.94], [0.19, 12.48, 23.0], [0.07, 16.78, 22.88], [2.83, 0.67, 22.97], [3.29, 5.0, 22.6], [2.36, 9.73, 21.54], [2.89, 12.56, 22.99], [3.01, 16.68, 22.89], [5.64, 0.66, 22.92], [6.07, 5.73, 0.18], [5.98, 9.55, 0.02], [5.87, 12.32, 22.56], [5.81, 16.92, 22.61], [6.15, -0.82, 20.42], [6.05, 14.71, 20.44], [5.92, 9.85, 20.38], [5.83, 4.63, 20.53], [1.69, 17.09, 20.41], [1.72, 12.2, 20.11], [1.8, 7.1, 20.4], [1.35, 2.23, 20.61], [6.41, 18.18, 21.43], [6.56, 13.49, 21.38], [6.09, 8.53, 21.29], [6.87, 3.85, 21.57], [2.34, 15.92, 21.35], [2.2, 10.68, 20.13], [2.33, 6.0, 21.45], [1.42, 0.97, 21.67], [5.23, 15.69, 21.45], [5.42, 11.06, 21.35], [4.89, 5.3, 21.72], [5.48, 0.41, 21.19], [1.46, 12.82, 21.64], [1.16, 8.38, 21.2], [1.01, 3.58, 21.42], [0.73, 17.83, 21.5], [7.41, 20.07, 0.19], [7.31, 3.6, 0.29], [7.67, 7.64, 0.39], [7.73, 11.6, 0.33], [7.57, 15.77, 0.08], [1.77, 19.88, 0.2], [2.13, 4.27, 0.26], [1.57, 7.4, 0.3], [1.76, 11.62, 0.53], [1.49, 14.75, 22.98], [4.41, 19.92, 0.24], [4.51, 3.78, 0.38], [3.17, 9.55, 0.44], [4.38, 11.6, 0.14], [4.62, 15.63, 0.08], [0.36, 3.64, 2.04], [0.38, 7.68, 2.27], [0.29, 11.7, 2.31], [0.34, 15.73, 1.95], [0.27, 19.81, 2.06], [3.12, 3.57, 2.25], [3.2, 7.72, 2.05], [3.28, 11.66, 2.24], [3.17, 15.74, 1.92], [3.13, 19.8, 2.14], [6.0, 3.64, 2.21], [6.01, 7.63, 2.08], [6.04, 11.69, 2.05], [6.06, 15.75, 1.94], [6.01, 19.85, 2.08], [0.32, 5.62, 4.14], [0.29, 9.67, 4.21], [0.29, 13.72, 4.07], [0.28, 17.75, 3.92], [0.29, 1.56, 4.1], [3.17, 5.62, 4.17], [3.23, 9.67, 4.19], [3.25, 13.72, 4.04], [3.2, 17.75, 3.94], [3.15, 1.55, 4.15], [6.04, 5.61, 4.11], [6.07, 9.65, 4.15], [6.04, 13.73, 4.0], [6.04, 17.78, 3.96], [6.04, 1.56, 4.13], [0.32, 7.64, 6.15], [0.28, 11.68, 6.19], [0.36, 15.72, 5.96], [0.32, 19.77, 6.18], [0.31, 3.59, 6.22], [3.21, 7.63, 6.15], [3.24, 11.68, 6.2], [3.15, 15.71, 5.98], [3.13, 19.77, 6.13], [3.13, 3.57, 6.18], [6.03, 7.6, 6.13], [6.07, 11.7, 6.23], [6.05, 15.75, 5.91], [6.04, 19.77, 6.13], [6.07, 3.56, 6.19], [0.31, 9.65, 8.16], [0.35, 13.76, 8.02], [0.41, 17.64, 7.96], [0.32, 1.5, 8.26], [0.29, 5.64, 8.24], [3.19, 9.68, 8.18], [3.26, 13.74, 8.09], [3.07, 17.63, 7.97], [3.15, 1.5, 8.13], [3.16, 5.59, 8.14], [6.07, 9.64, 8.16], [6.11, 13.78, 8.37], [6.09, 17.76, 8.09], [6.05, 1.46, 8.16], [6.08, 5.58, 8.11], [0.26, 11.85, 10.3], [1.5, 15.34, 11.45], [0.13, -0.41, 10.37], [0.39, 3.54, 10.6], [0.9, 8.15, 12.17], [3.25, 11.68, 10.29], [3.71, 15.47, 10.15], [3.32, -0.59, 10.49], [3.26, 3.61, 10.48], [3.1, 7.68, 10.41], [5.99, 11.55, 10.63], [5.93, 17.24, 11.65], [5.54, 0.85, 12.12], [5.98, 3.56, 10.08], [6.09, 7.66, 10.21], [4.72, 17.12, 12.91], [4.58, 12.43, 11.62], [4.96, 6.87, 13.11], [4.47, 1.73, 13.18], [0.65, 15.09, 12.93], [0.41, 9.58, 13.01], [0.65, 4.22, 12.28], [0.34, -0.46, 12.31], [7.38, 17.11, 12.61], [7.58, 11.61, 11.73], [7.07, 5.62, 12.28], [7.12, 1.41, 12.66], [3.24, 14.68, 11.87], [2.73, 8.02, 12.29], [3.64, 4.13, 12.24], [2.94, 19.11, 12.46], [8.28, 16.19, 13.54], [8.1, 10.89, 13.15], [8.36, 5.22, 13.15], [8.29, 0.62, 13.39], [4.0, 13.51, 12.75], [3.81, 7.86, 13.52], [4.02, 3.19, 13.51], [4.05, 18.44, 13.46], [5.24, 19.56, 13.72], [5.19, 14.24, 13.58], [4.41, 9.29, 13.99], [5.29, 4.22, 13.94], [0.85, 17.47, 13.92], [0.38, 12.05, 13.88], [0.61, 6.65, 13.68], [0.8, 1.66, 13.94], [7.41, 15.44, 14.68], [6.76, 10.49, 13.95], [7.81, 4.61, 14.57], [7.67, -0.22, 14.65], [2.98, 12.71, 13.75], [2.98, 7.2, 14.75], [2.92, 3.11, 14.69], [3.26, 18.08, 14.83], [6.16, -0.58, 15.1], [6.01, 14.65, 14.93], [5.71, 9.7, 14.87], [6.33, 4.43, 15.21], [1.83, 17.49, 15.27], [1.75, 12.23, 14.73], [1.45, 6.97, 15.14], [1.73, 2.12, 15.18], [6.09, 18.23, 15.81], [6.26, 13.25, 15.68], [6.31, 8.36, 15.57], [6.24, 3.11, 16.11], [1.77, 15.98, 15.73], [2.02, 10.81, 15.49], [1.39, 5.69, 16.1], [2.23, 0.73, 15.84], [5.23, 15.68, 15.92], [5.28, 10.75, 16.01], [5.87, 5.75, 16.0], [5.5, 0.57, 16.01], [1.54, 13.36, 15.86], [0.94, 8.35, 15.81], [0.97, 3.01, 16.3], [1.22, 18.51, 16.33], [5.66, 16.99, 16.77], [5.7, 12.14, 16.71], [6.07, 7.21, 16.68], [5.67, 1.86, 16.96], [1.57, 14.71, 16.72], [1.53, 9.69, 16.56], [1.23, 4.4, 17.08], [1.72, -0.32, 16.96], [4.29, 17.35, 17.58], [4.34, 12.65, 17.41], [4.76, 7.53, 17.56], [4.23, 2.26, 17.59], [0.17, 14.86, 17.51], [0.34, 10.26, 17.49], [-0.13, 4.67, 17.92], [0.42, 0.27, 17.68], [6.96, 16.75, 17.71], [6.87, 11.91, 17.78], [7.38, 7.1, 17.63], [6.7, 1.5, 18.13], [2.85, 14.77, 17.7], [2.81, 9.28, 17.45], [2.56, 4.26, 18.02], [2.97, -0.6, 17.92], [8.11, 15.94, 18.52], [8.05, 11.13, 18.54], [7.94, 6.01, 18.68], [8.0, 0.82, 18.79], [3.83, 13.75, 18.47], [3.86, 8.55, 18.44], [3.58, 3.2, 18.73], [3.83, 18.49, 18.64], [5.22, 19.07, 19.16], [5.11, 14.42, 19.16], [4.82, 9.6, 19.19], [4.83, 3.89, 19.51], [0.78, 16.78, 19.09], [0.38, 12.29, 19.23], [0.64, 6.57, 19.43], [0.14, 2.0, 19.59], [7.42, 15.32, 19.84], [7.35, 10.2, 19.66], [6.73, 5.65, 19.69], [7.58, -0.38, 19.77], [2.94, 13.1, 19.62], [3.05, 7.68, 19.55], [2.75, 2.32, 19.8], [2.95, 17.94, 19.86], [5.26, 5.4, 12.27], [1.31, 18.28, 12.24], [7.42, 1.64, 2.01], [7.56, 5.64, 2.07], [7.48, 9.65, 2.05], [7.43, 13.73, 1.89], [7.38, 17.8, 1.77], [1.72, 1.54, 2.07], [1.77, 5.68, 2.19], [1.7, 9.71, 2.31], [1.77, 13.69, 2.09], [1.74, 17.77, 1.9], [4.58, 1.59, 2.09], [4.5, 5.66, 2.07], [4.73, 9.69, 2.19], [4.7, 13.72, 1.81], [4.66, 17.79, 1.84], [7.5, 3.6, 4.12], [7.44, 7.62, 4.11], [7.41, 11.71, 4.19], [7.47, 15.74, 3.92], [7.47, 19.78, 4.12], [1.69, 3.59, 4.17], [1.81, 7.66, 4.17], [1.79, 11.69, 4.22], [1.77, 15.71, 3.93], [1.7, 19.77, 4.12], [4.6, 3.58, 4.17], [4.61, 7.62, 4.07], [4.68, 11.68, 4.2], [4.62, 15.75, 3.91], [4.61, 19.78, 4.1], [7.5, 5.6, 6.15], [7.46, 9.64, 6.16], [7.45, 13.71, 6.12], [7.5, 17.75, 6.01], [7.51, 1.56, 6.19], [1.72, 5.62, 6.18], [1.76, 9.68, 6.2], [1.77, 13.64, 6.04], [1.74, 17.74, 5.89], [1.69, 1.57, 6.17], [4.61, 5.56, 6.16], [4.65, 9.64, 6.21], [4.67, 13.71, 6.13], [4.59, 17.77, 6.03], [4.6, 1.56, 6.16], [7.44, 7.61, 8.1], [7.42, 11.71, 8.33], [7.47, 15.78, 7.82], [7.52, 19.72, 8.19], [7.56, 3.54, 8.28], [1.8, 7.65, 8.12], [1.76, 11.71, 8.15], [1.74, 19.68, 8.42], [1.74, 3.56, 8.32], [4.59, 7.63, 8.16], [4.71, 11.69, 8.28], [4.64, 15.74, 7.85], [4.53, 19.7, 8.1], [4.54, 3.53, 8.16], [7.49, 9.59, 10.03], [8.27, 14.94, 9.9], [7.36, 1.58, 10.14], [0.33, 7.63, 10.04], [1.68, 9.77, 10.04], [1.77, 13.62, 9.86], [1.74, 17.42, 10.1], [1.86, 1.52, 10.1], [1.79, 5.62, 10.03], [4.66, 9.62, 10.02], [6.06, 15.82, 9.76], [5.97, 19.58, 10.17], [4.6, 1.49, 10.02], [4.66, 5.67, 9.96], [4.47, 17.68, 9.78], [7.38, 5.59, 10.13], [7.8, 17.51, 9.98]]}, "notes_on_the_results": {"doubts": ["At the interface a lone Ni vacancy's lowest route passes through antisites in r²SCAN. Those weren't sought systematically beside the guest, so the guest's barrier may be too high, and its values don't compare with that vacancy's."]}, "run_times": ["search for forms and paths on the learned potential PET-MAD, 2 runs (319 atoms): 132 to 32,782 s each on 16 vCPUs (AMD EPYC, AMD EPYC 9755).", "r²SCAN relaxations of forms, paths and saddles in the DFT code, 29 runs (319 atoms): 31 to 445 s each on one H100.", "force constants on the learned potential PET-MAD, from which DFT's optimiser starts, 24 runs (319 atoms): 123 to 1,353 s each on 8 vCPUs (AMD EPYC, AMD EPYC 9755, Intel Xeon).", "search for forms and paths on the learned potential PET-MAD, 15 runs (127 to 319 atoms): 4 to 13,371 s each on 8 vCPUs (AMD EPYC, AMD EPYC 9755, Intel Xeon).", "r²SCAN single point, with a search for lower electronic states, in the DFT code, 20 runs (127 to 319 atoms): 37 to 125 s each on one H100.", "PBEsol stresses of the perfect crystal, for its lattice, in the DFT code (2 atoms): 5 s on 16 vCPUs (AMD EPYC).", "PBEsol single point, with a search for lower electronic states, in the DFT code, 7 runs (127 to 319 atoms): 22 to 46 s each on one H100.", "RPBE stresses of the perfect crystal, for its lattice, in the DFT code (2 atoms): 7 s on 16 vCPUs (AMD EPYC).", "RPBE single point, with a search for lower electronic states, in the DFT code, 7 runs (127 to 319 atoms): 23 to 67 s each on one H100.", "r²SCAN single point, with a search for lower electronic states, in the DFT code, 2 runs (128 to 320 atoms): 32 to 96 s each on one H200.", "PBEsol single point, with a search for lower electronic states, in the DFT code, 2 runs (128 to 320 atoms): 19 to 37 s each on one H200.", "RPBE single point, with a search for lower electronic states, in the DFT code, 2 runs (128 to 320 atoms): 20 to 40 s each on one H200.", "r²SCAN relaxations of forms, paths and saddles in the DFT code, 5 runs (127 atoms): 199 to 523 s each on 8 vCPUs (AMD EPYC 9755)."]}